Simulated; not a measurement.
{"material": "amorphous SiO₂/largely crystalline HfO₂ with an oxide layer of 50% Ho and 50% Tl", "family": "dipole layers between amorphous silica and largely crystalline hafnia", "design": {"dopant": "Ho", "codopant": "Tl", "share": 50}, "added_cations_1e14_per_cm2": {"Ho": 3.63, "Tl": 3.63}, "method": "Learned potentials made this structure. NEP89 quenched the two films, and PET-MAD relaxed them, and then, with every mass set to 25 u, melted the middle of the stack at 5000 K, held it at 3200 K for 4.5 ps, cooled it to 1400 K in 9 ps and then to 100 K, and relaxed it. r²SCAN in our DFT code at 500 eV (PAW, Γ point, dipole correction) then relaxed it for up to 12 steps, towards 0.12 eV/Å. Atoms tagged 0 stayed where the potentials put them, and those tagged 2 moved as one body. The undoped stacks' and crystalline oxides' values were calculated beforehand in our DFT code, with the same PAW files. A threshold shift is the vacuum step of a blank, which is the same stack with a layer of HfO₂, less this stack's. The learned potential is poor for open 4f shells, so it melted Y in place of Ho, and only the DFT relaxation tells the two apart. There Ho is trivalent, with its 4f electrons held in the core, so their levels are left out of the gap.", "check_against_measurements": "This method missed its check: for six elements, differences between mean shifts were 0.32 V off, where 0.25 was allowed and predicting no change gives 0.44. That supports a large change's direction, and not its size. The other quantities are unchecked. No measured shift was compared for Ho. No measured shift was compared for Tl.", "limits": "There is no silicon channel, gate metal or fixed charge, and the layer was put at the interface by hand. The potentials have no explicit long-range electrostatics. PET-MAD's energies favour large dipoles more than r²SCAN's do, so it probably exaggerates differences between layers. The slab's free faces can set its gap. The melt's height is fixed by an assumed volume for each oxide, which the added thickness mostly repeats.", "note": "This is one small glass. Its step scatters from glass to glass by 0.6 to 1.2 V, depending on the layer, so only the mean of many is a prediction. A state's shares are as our DFT code divides it among the atoms, and another division would give other shares.", "caution": "Some of these results are doubtful; see the notes after them.", "zero_of_the_shifts": "The blank only adds HfO₂ to HfO₂, which should shift nothing, yet its vacuum step lies 0.26 ± 0.05 V from that of the stack with no layer, for an unknown cause. So the zero of these shifts is unsure by about that much, and those from the blank were mostly more negative than the measured ones.", "threshold_shift_of_all_cells_V": {"mean": -0.807, "standard_error": 0.076, "cells": 126, "mean_from_the_stack_with_no_layer": -0.536}, "r2SCAN": {"vacuum_step_hafnia_less_silica_eV": -1.564, "slab_gap_eV": 3.079, "highest_filled_state_shares": {"Si": 0.02, "O": 0.59, "Hf": 0.01, "Tl": 0.37, "Ho": 0.01}, "lowest_empty_state_shares": {"Si": 0.0, "O": 0.39, "Hf": 0.39, "Tl": 0.08, "Ho": 0.14}, "threshold_shift_V": 0.168, "largest_force_left_eV_per_angstrom": 0.468, "dopants": {"Ho": {"effective_coordination_number": 5.26, "oxygen_bond_angstrom": 2.265, "share_of_its_oxygens_on_Si": 0.19, "share_of_its_oxygens_on_Hf": 0.88}, "Tl": {"effective_coordination_number": 3.96, "oxygen_bond_angstrom": 2.666, "share_of_its_oxygens_on_Si": 0.44, "share_of_its_oxygens_on_Hf": 0.56}}, "Si_O_Si_bridges": 44, "oxygens_on_one_Si": 8, "O_O_bonds": 0}, "structure_from_the_learned_potentials": {"cell_angstrom": [10.5, 10.5, 29.0], "elements": "Si O O Si O O O O O O O O O O Si O O O O Si O Si O Si O O O Si O O Si O Si Si O O O O O Si O O Si Si Si Si Si O O O O O O Si Si O O O Si Si Si Si O O O O O O Si Si O O O O Hf O O Hf Hf O O Hf O O O O O Hf Hf O O Hf Hf O O Hf O O O O O Hf O O O Hf Hf Hf O O Hf O O O Hf O O O O O O O O Hf O Hf Hf Hf Hf O O O O O O O O Hf Hf Hf Hf O O O O O O O O Tl Tl Ho O Tl O O Ho Ho Ho Tl", "tags": "1001111100110100100000001010110110011001000101000001100100111100111110012212212222211111122211212111212122211212122211221122112121112212122211111111111111111111", "positions_angstrom": [[5.626, 5.393, 9.82], [6.033, 1.217, 6.246], [3.886, 8.082, 8.562], [2.761, 7.004, 12.593], [2.424, 3.699, 11.892], [9.994, 7.591, 11.032], [10.213, 10.223, 9.907], [7.05, 4.714, 10.187], [4.447, 2.524, 7.972], [1.002, 2.716, 5.209], [1.556, 7.973, 17.667], [8.741, 3.441, 11.653], [8.086, 0.843, 7.931], [1.446, 8.13, 9.627], [3.244, 1.565, 8.502], [6.092, 9.52, 7.778], [1.837, 6.38, 11.432], [9.304, 9.105, 7.98], [6.905, 5.936, 5.974], [1.547, 9.244, 5.813], [5.449, 5.414, 8.225], [9.769, 4.477, 8.441], [0.288, 3.91, 7.341], [2.596, 6.413, 5.936], [6.957, 2.024, 10.423], [10.462, 9.365, 5.533], [7.725, 10.078, 10.192], [6.982, 0.121, 6.948], [3.702, 5.71, 13.035], [4.51, 4.548, 10.647], [2.14, 1.703, 5.824], [10.319, 5.422, 12.588], [5.334, 8.178, 11.356], [4.805, 9.402, 8.749], [7.857, 9.764, 5.88], [8.898, 3.25, 9.038], [6.385, 8.119, 12.535], [8.753, 5.523, 7.751], [1.642, 5.239, 5.338], [3.902, 4.306, 12.119], [5.622, 3.816, 6.073], [9.032, 7.354, 5.917], [8.516, 5.862, 6.187], [9.514, 2.251, 12.455], [4.952, 2.414, 6.422], [2.085, 2.161, 11.472], [9.152, 8.893, 6.345], [4.192, 6.049, 5.916], [2.104, 0.169, 5.272], [2.278, 7.878, 5.231], [9.487, 4.816, 5.326], [2.598, 1.922, 9.943], [1.221, 9.475, 11.865], [5.515, 5.344, 6.589], [2.284, 7.912, 8.313], [5.216, 9.414, 10.299], [2.138, 6.531, 7.491], [2.01, 1.713, 7.46], [8.827, 10.26, 9.018], [0.418, 8.913, 10.614], [0.229, 6.104, 11.171], [7.877, 3.33, 10.293], [3.814, 0.082, 8.34], [1.738, 9.137, 7.416], [10.462, 5.232, 9.776], [0.501, 2.072, 11.818], [5.616, 6.869, 10.423], [4.764, 3.547, 13.234], [7.26, 0.672, 11.339], [0.465, 4.179, 5.751], [3.65, 2.209, 5.474], [6.097, 0.383, 12.35], [7.353, 10.077, 23.725], [2.105, 3.066, 23.742], [7.574, 8.351, 19.649], [2.105, 10.07, 23.73], [4.548, 6.563, 23.791], [2.266, 8.518, 19.57], [5.978, 3.066, 22.251], [9.792, 3.07, 23.788], [7.352, 3.073, 23.718], [0.732, 10.071, 22.258], [9.794, 6.573, 23.782], [2.144, 7.747, 13.87], [8.918, 3.392, 19.593], [3.93, 8.039, 18.34], [4.092, 5.02, 18.654], [5.191, 3.238, 18.356], [10.334, 3.25, 18.122], [2.105, 6.573, 23.741], [4.549, 3.061, 23.786], [0.734, 3.072, 22.267], [2.51, 4.435, 19.814], [1.002, 3.019, 20.116], [10.118, 4.821, 21.973], [5.078, 9.887, 18.413], [2.141, 8.318, 21.778], [0.938, 10.033, 20.073], [6.128, 9.943, 20.178], [3.621, 6.257, 15.925], [7.389, 8.32, 21.773], [4.39, 4.496, 14.993], [10.116, 8.322, 21.967], [2.098, 6.505, 19.888], [2.144, 4.823, 21.785], [8.647, 8.321, 23.355], [3.397, 1.313, 23.364], [7.732, 1.482, 19.472], [6.306, 6.593, 20.184], [7.391, 4.828, 21.769], [2.066, 1.203, 19.649], [4.548, 10.063, 23.789], [1.459, 4.695, 18.085], [9.794, 10.071, 23.781], [8.644, 1.321, 23.352], [7.388, 1.322, 21.767], [9.766, 4.198, 16.385], [8.681, 6.674, 19.202], [10.117, 1.324, 21.968], [4.861, 1.314, 21.967], [3.533, 2.64, 19.457], [6.29, 3.155, 20.136], [4.866, 4.817, 21.976], [3.397, 8.313, 23.364], [6.1, 1.318, 18.243], [7.582, 5.064, 19.654], [8.644, 4.821, 23.356], [2.725, 9.902, 13.11], [5.979, 10.067, 22.256], [8.772, 1.921, 17.585], [1.216, 1.715, 17.804], [3.822, 0.048, 16.968], [2.141, 1.326, 21.779], [4.865, 8.315, 21.973], [4.29, 9.451, 14.294], [7.354, 6.572, 23.735], [6.889, 4.32, 17.864], [0.735, 6.572, 22.264], [5.984, 6.567, 22.261], [3.4, 4.814, 23.369], [2.8, 6.325, 17.698], [6.617, 8.652, 17.919], [3.447, 10.22, 19.673], [8.591, 10.173, 19.41], [1.893, 10.445, 14.888], [2.363, 3.649, 14.999], [8.647, 0.92, 12.226], [2.945, 1.213, 12.43], [6.366, 4.735, 15.184], [7.412, 7.005, 16.221], [9.621, 10.046, 17.025], [7.828, 3.316, 15.955], [3.752, 8.138, 11.917], [7.609, 6.019, 12.816], [4.535, 3.022, 16.433], [9.543, 2.74, 14.021], [0.449, 4.38, 14.378], [3.052, 8.746, 15.832], [2.676, 1.657, 15.992], [6.626, 9.793, 14.236]]}, "structure_after_r2SCAN": {"cell_angstrom": [10.5, 10.5, 29.0], "elements": "Si O O Si O O O O O O O O O O Si O O O O Si O Si O Si O O O Si O O Si O Si Si O O O O O Si O O Si Si Si Si Si O O O O O O Si Si O O O Si Si Si Si O O O O O O Si Si O O O O Hf O O Hf Hf O O Hf O O O O O Hf Hf O O Hf Hf O O Hf O O O O O Hf O O O Hf Hf Hf O O Hf O O O Hf O O O O O O O O Hf O Hf Hf Hf Hf O O O O O O O O Hf Hf Hf Hf O O O O O O O O Tl Tl Ho O Tl O O Ho Ho Ho Tl", "tags": "1001111100110100100000001010110110011001000101000001100100111100111110012212212222211111122211212111212122211212122211221122112121112212122211111111111111111111", "positions_angstrom": [[5.59, 5.39, 9.807], [6.033, 1.217, 6.246], [3.886, 8.082, 8.562], [2.899, 6.88, 12.539], [2.449, 3.6, 11.936], [9.996, 7.448, 11.025], [10.169, 10.145, 9.948], [6.995, 4.7, 10.21], [4.447, 2.524, 7.972], [1.002, 2.716, 5.209], [2.081, 7.492, 17.376], [8.704, 3.43, 11.63], [8.086, 0.843, 7.931], [1.456, 8.13, 9.641], [3.244, 1.565, 8.502], [6.092, 9.52, 7.778], [1.906, 6.348, 11.395], [9.304, 9.105, 7.98], [6.905, 5.936, 5.974], [1.547, 9.244, 5.813], [5.449, 5.414, 8.225], [9.769, 4.477, 8.441], [0.288, 3.91, 7.341], [2.596, 6.413, 5.936], [6.938, 2.009, 10.356], [10.462, 9.365, 5.533], [7.684, 10.049, 10.16], [6.982, 0.121, 6.948], [3.864, 5.6, 12.851], [4.393, 4.512, 10.449], [2.14, 1.703, 5.824], [10.498, 5.261, 12.588], [5.354, 8.188, 11.364], [4.805, 9.402, 8.749], [7.857, 9.764, 5.88], [8.866, 3.265, 9.02], [6.347, 8.158, 12.585], [8.753, 5.523, 7.751], [1.642, 5.239, 5.338], [3.967, 4.205, 11.965], [5.622, 3.816, 6.073], [9.032, 7.354, 5.917], [8.516, 5.862, 6.187], [9.559, 2.213, 12.278], [4.952, 2.414, 6.422], [2.061, 2.082, 11.441], [9.152, 8.893, 6.345], [4.192, 6.049, 5.916], [2.104, 0.169, 5.272], [2.278, 7.878, 5.231], [9.487, 4.816, 5.326], [2.706, 1.86, 9.986], [1.078, 9.33, 11.948], [5.515, 5.344, 6.589], [2.284, 7.912, 8.313], [5.214, 9.406, 10.297], [2.138, 6.531, 7.491], [2.01, 1.713, 7.46], [8.809, 10.242, 9.015], [0.357, 8.813, 10.621], [0.304, 5.996, 11.175], [7.836, 3.328, 10.265], [3.814, 0.082, 8.34], [1.738, 9.137, 7.416], [10.517, 5.167, 9.768], [0.462, 2.083, 11.484], [5.593, 6.842, 10.469], [4.953, 3.373, 12.88], [7.234, 0.672, 11.282], [0.465, 4.179, 5.751], [3.65, 2.209, 5.474], [6.083, 0.416, 12.307], [8.098, 9.585, 23.322], [2.85, 2.574, 23.339], [8.296, 7.887, 19.236], [2.85, 9.578, 23.327], [5.294, 6.071, 23.388], [2.974, 8.053, 19.245], [6.722, 2.574, 21.848], [10.538, 2.578, 23.385], [8.098, 2.581, 23.316], [1.477, 9.579, 21.856], [10.539, 6.081, 23.379], [2.388, 7.57, 13.903], [9.606, 2.914, 19.263], [4.502, 7.69, 17.794], [4.716, 4.527, 18.172], [5.848, 2.758, 17.964], [10.998, 2.804, 17.783], [2.85, 6.081, 23.338], [5.294, 2.569, 23.383], [1.48, 2.58, 21.864], [3.192, 3.922, 19.421], [1.741, 2.481, 19.698], [10.863, 4.329, 21.57], [5.718, 9.456, 18.153], [2.886, 7.826, 21.376], [1.685, 9.578, 19.642], [6.866, 9.474, 19.788], [4.201, 5.868, 15.571], [8.134, 7.828, 21.371], [4.912, 4.086, 14.756], [10.861, 7.83, 21.564], [2.883, 6.027, 19.511], [2.889, 4.331, 21.383], [9.392, 7.829, 22.953], [4.142, 0.821, 22.961], [8.421, 0.991, 19.059], [7.014, 6.107, 19.791], [8.136, 4.336, 21.367], [2.891, 0.657, 19.064], [5.293, 9.571, 23.386], [2.06, 4.275, 17.756], [10.539, 9.579, 23.379], [9.389, 0.829, 22.95], [8.133, 0.83, 21.364], [10.346, 3.839, 16.111], [9.342, 6.196, 18.708], [10.862, 0.832, 21.566], [5.606, 0.822, 21.564], [4.276, 2.177, 19.141], [6.996, 2.677, 19.72], [5.612, 4.325, 21.573], [4.142, 7.821, 22.961], [6.72, 0.824, 17.852], [8.273, 4.577, 19.261], [9.39, 4.329, 22.953], [2.581, 9.729, 13.162], [6.724, 9.575, 21.853], [9.383, 1.492, 17.211], [1.825, 1.348, 17.373], [3.941, -0.177, 17.218], [2.886, 0.834, 21.376], [5.61, 7.823, 21.57], [4.252, 9.909, 14.406], [8.099, 6.08, 23.332], [7.52, 3.896, 17.485], [1.48, 6.08, 21.861], [6.728, 6.075, 21.858], [4.145, 4.322, 22.966], [3.367, 5.85, 17.323], [7.219, 8.176, 17.584], [4.254, 9.616, 19.598], [9.292, 9.7, 19.029], [1.842, 10.065, 14.964], [2.839, 3.315, 14.854], [8.651, 0.904, 12.131], [2.669, 1.101, 12.545], [6.892, 4.234, 14.812], [8.152, 6.448, 16.061], [10.155, 9.569, 16.429], [8.441, 2.903, 15.64], [3.768, 8.148, 11.932], [7.755, 6.036, 12.692], [5.132, 2.505, 16.062], [9.862, 2.568, 13.832], [0.94, 4.074, 14.177], [3.356, 8.5, 15.816], [3.261, 1.237, 15.58], [6.701, 9.902, 14.207]]}, "notes_on_the_results": {"known_limit": "Where our DFT code holds a lanthanide's 4f shell in the core, it uses pslibrary's PAW files with an added f projector. That projector was set by agreement with VASP, so a repeat in VASP isn't wholly independent. "}, "run_times": ["melt and quench of 2 cells with the learned potential PET-MAD, 64 runs (160 atoms): 2,707 to 10,926 s each on 4 vCPUs (AMD EPYC, Intel Xeon).", "r²SCAN relaxation in our DFT code, 126 runs (160 atoms): 123 to 1,698 s each on 16 vCPUs (AMD EPYC, Intel Xeon).", "HSE06 single point in our DFT code, 4 runs (160 atoms): 469 to 783 s each on 16 vCPUs (AMD EPYC, Intel Xeon)."]}